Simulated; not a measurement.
{"formula": "Ba2FeMoO6", "space_group": "Immm", "property": "effective masses", "method": {"name": "r²SCAN+U without spin–orbit coupling or phonons, as the bare bands' conductivity masses, averaged over each edge's carriers at 300 K", "program": "The DFT code and BoltzTraP2 26.3.1"}, "notes": ["A carrier's mass is the harmonic mean over directions.", "The distance to the next band is the least at one k-point, among the states within 0.1 eV of the edge.", "The masses are averaged over magnetic domains.", "The moments are held in their order, which a real crystal may have lost at 300 K. Another order, even of nearly the same energy, can halve or double a heavy mass.", "These masses can depend strongly on the U, and with the same U two codes differed by a quarter in one of our tests. Real carriers in such a crystal may hop as small polarons, which are left out.", "The remaining notes are on the crystal's structure and ground state.", "In our tests on oxides, the gap in r²SCAN with a U missed measured ones by 0.5 eV on average, and was about as often too wide as too narrow.", "r²SCAN+U can choose the wrong magnetic order, or give one to a crystal that really has none.", "With a U, an order of the d orbitals can distort a crystal far more than it really does."], "caution": "Some of these results are doubtful; see the notes after them.", "values": {"electron_mass_mₑ": 1.4, "electron_masses_by_direction_mₑ": {"along b": 0.96, "along a": 1.2, "along c": 4.2}, "electron_density_of_states_mass_mₑ": 1.6, "effective_density_of_conduction_states_at_300_K_per_cm3": 5.2e+19, "distance_to_the_next_conduction_band_of_its_spin_eV": 0.38, "hole_mass_mₑ": 3.4, "hole_masses_by_direction_mₑ": {"along c": 2.0, "along a": 4.2, "along b": 6.3}, "hole_density_of_states_mass_mₑ": 5.3, "effective_density_of_valence_states_at_300_K_per_cm3": 3.1e+20, "distance_to_the_next_valence_band_of_its_spin_eV": 1.41}, "structure": {"cell": {"a": 5.689, "b": 5.765, "c": 8.213}, "sites": [["Ba", "4i", 0, 0, 0.2482], ["Fe", "2b", 0, 0.5, 0.5], ["Mo", "2d", 0.5, 0, 0.5], ["O", "4j", 0.5, 0, 0.2654], ["O", "8n", 0.2394, 0.2631, 0]], "relaxed_in": "r²SCAN+U (U = 2.5 eV on Fe and 2.7 eV on Mo)", "starting_structure": "a measured one from the Crystallography Open Database"}, "ground_state": {"method": "r²SCAN+U", "program": "dft", "energy_above_hull_meV_per_atom": 0, "magnetic_order": "antiferromagnetic"}, "notes_on_the_results": {"notes": ["The magnetic cell is twice as large as the crystal's primitive cell. That folds the bands, so the next band can be the same one, brought from another wavevector.", "The remaining notes are on the crystal's structure and ground state.", "The crystal's structure is within 0.1 Å of space group Fm-3m.", "The crystal's relaxation began in space group Fm-3m with 10 atoms in the primitive cell, and didn't keep that symmetry."], "on_the_method": {"known_error": "We have no test on magnets or on bands as narrow as its holes', whose masses depend strongly on the functional and the U, and whose real carriers often hop as small polarons."}}, "run_times": {"this_property": ["r²SCAN+U single point with band energies, 5 runs (20 atoms, 160 k-points, spin-polarised): from 51 s (bands at 57 k-points) to 2.0 min (bands at 320 k-points) on 16 vCPUs, summing to 8.3 min.", "BoltzTraP2, band interpolation and Boltzmann transport (20 atoms, 8 bands, 568 irreducible k-points): 7 s on 4 vCPUs (Intel Xeon).", "Together these used 2.2 vCPU-hours."]}}